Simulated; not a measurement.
{"material": "amorphous Al₅₅Hf₄₅ oxynitride with 46% N", "family": "amorphous high-κ oxides", "design": {"base": "Hf", "second": "Al", "second_percent": 55, "third": null, "third_percent": 0, "fourth": null, "fourth_percent": 0, "nitrogen": 46}, "nominal_atomic_percent": {"Al": 22.89, "Hf": 18.73, "N": 26.85, "O": 31.52}, "method": "The learned potential PET-MAD-S 1.6 cooled 6 melts of about 101 atoms (starting temperature 3600 to 4500 K) at 80 to 98 K/ps, with its pressure corrected to DFT's, to 45% of their starting temperature, and then to 300 K in a few ps. r²SCAN+rVV10 then relaxed each glass's atoms and volume at 0 K. Springs kept the hot anions from pairing. So fast a quench leaves more disorder than a real glass has, and the composition may really crystallise or unmix. VASP then calculated the cells in r²SCAN+rVV10 at one k-point, without spin. A cell counts as relaxed if no force is over 0.15 eV/Å. A learned potential proposes how the ions follow a strain or a field, and directions in which it slides are pinned. That can leave one cell's modulus a fifth too high. The moduli are Voigt's averages, an upper bound. Neighbours are counted within 1.32 times the cation's usual distance to its three nearest anions, and their means are over the cations. The mean bond length averages each kind of bond's median. The formation energy is from the elements' crystals and molecules, whose runs had their own cutoff and k-meshes, with no correction. The electrons' responses are plain r²SCAN's. The spectrum is of independent electrons on a finer mesh, with the empty bands raised by HSE06's shift. Tauc's line is fitted where α is 30,000 to 200,000 per cm, and no gap is given where it ends well below the cells' lowest transitions. The index is at 633 nm, from ε∞ in a finite field, with that spectrum's dispersion.", "check_against_measurements": {"summary": "Against measurements on dense films and bulk glasses of oxides and oxynitrides, this method's mean error, and its root-mean-square error in a change, were: density 1% low and 5% (45 cases); Young's modulus 18% low and 21% (29 cases); index 1% high and 3% (34 cases); dielectric constant κ 3% low and 37% (76 cases); Tauc gap 13% low and 23% (31 cases, and 1 with no value). Over amorphous materials of all sorts, they were 1% high and 2% for 50 bond lengths, and 1% high and 13% for 53 coordination numbers. No formation energy or thermal conductivity was compared.", "properties": {"density": {"bar": "met", "least_change_taken_as_resolved": "12%"}, "Young's modulus": {"bar": "missed, with an error in a change of 21% (23% among films), against a bar of 11% and 64% for predicting no change", "least_change_taken_as_resolved": "26%"}, "refractive index": {"bar": "missed, with an error in a change of 4.1% among films, against a bar of 3.5% and 19% for predicting no change", "least_change_taken_as_resolved": "7%"}, "dielectric constant κ": {"bar": "missed, with an error in a change of 37% (45% among films), against a bar of 15% and 90% for predicting no change", "least_change_taken_as_resolved": "57%"}, "Tauc gap": {"bar": "missed, with an error in a change of 23%, against a bar of 9% and 39% for predicting no change", "least_change_taken_as_resolved": "26%"}, "mean bond length": {"bar": "missed, with an error in a change of 2.7% among films, against a bar of 2% and 22% for predicting no change", "least_change_taken_as_resolved": "4%"}, "mean coordination number": {"bar": "missed, with an error in a change of 13% (15% among films), against a bar of 10% and 69% for predicting no change", "least_change_taken_as_resolved": "17%"}}}, "density_g_per_cm3": {"mean": 6.741, "standard_error": 0.057, "cells": 6}, "youngs_modulus_gpa": {"mean": 169.315, "standard_error": 2.384, "cells": 6}, "refractive_index": {"mean": 2.169, "standard_error": 0.006, "cells": 4}, "static_dielectric_constant": {"mean": 15.897, "standard_error": 0.386, "cells": 4}, "tauc_gap_ev": {"mean": 3.62, "standard_error": 0.12, "cells": 4}, "mean_coordination": {"mean": 4.921, "standard_error": 0.047, "cells": 6}, "mean_bond_length_angstrom": {"mean": 1.992, "standard_error": 0.006, "cells": 6}, "formation_energy_ev_per_atom": {"mean": -2.504, "standard_error": 0.004, "cells": 6}, "reuss_lower_bound_on_youngs_modulus_gpa": 157.914, "neighbours": {"Al": {"N": {"number": 2.058, "median_distance_angstrom": 1.878}, "O": {"number": 2.18, "median_distance_angstrom": 1.803}}, "Hf": {"N": {"number": 3.044, "median_distance_angstrom": 2.143}, "O": {"number": 2.711, "median_distance_angstrom": 2.115}}, "N": {"Al": {"number": 1.755, "median_distance_angstrom": 1.878}, "Hf": {"number": 2.129, "median_distance_angstrom": 2.143}}, "O": {"Al": {"number": 1.578, "median_distance_angstrom": 1.803}, "Hf": {"number": 1.609, "median_distance_angstrom": 2.115}}}, "spectrum": {"note": "Near and below the gap it includes the defect states that so fast a quench leaves.", "photon_energy_ev": [2.6, 3.1, 3.6, 4.1, 4.6, 5.1, 5.6, 6.1, 6.6], "epsilon_2": [0.0, 0.005, 0.035, 0.275, 0.854, 1.664, 2.688, 3.735, 4.157]}, "notes_on_the_results": {"remarks": ["HSE06's highest filled and lowest empty levels at Γ, which may be a defect's, lie 3.96, 3.66, 3.05, 3.60 eV apart in the cells. It puts the six levels on each side of the gap 0.84 eV further apart, on average, than r²SCAN does.", "Tauc's line is fitted to the cells' mean r²SCAN spectrum of independent electrons, raised by that much, where α is 30,000 to 200,000 cm⁻¹. α first reaches 10,000 cm⁻¹ at 3.95 eV and 100,000 cm⁻¹ at 4.80 eV.", "The cells' own indices are 2.159, 2.183, 2.158, 2.176, and those cells' mean density is 6.708 g/cm³."]}, "run_times": ["melt and quench on the learned potential PET-MAD-S 1.6 (with VASP's single points, to correct its pressure), 6 runs (101 to 103 atoms): 4,839 to 7,153 s each on 4 vCPUs (AMD EPYC).", "r²SCAN+rVV10 relaxation in VASP, 6 runs (101 to 103 atoms): 260 to 577 s each on 16 vCPUs (AMD EPYC, Intel Xeon).", "r²SCAN response to a field in VASP, 4 runs (101 to 103 atoms): 755 to 1,446 s each on 16 vCPUs (AMD EPYC, Intel Xeon).", "r²SCAN+rVV10 force constants in VASP, 4 runs (101 to 103 atoms): 452 to 845 s each on 16 vCPUs (AMD EPYC, Intel Xeon).", "r²SCAN+rVV10 elastic constants in VASP, 6 runs (101 to 103 atoms): 605 to 1,102 s each on 16 vCPUs (AMD EPYC).", "HSE06 levels in VASP, 4 runs (101 to 103 atoms): 162 to 215 s each on 16 vCPUs (AMD EPYC).", "r²SCAN optical spectrum in VASP, 4 runs (101 to 103 atoms): 589 to 923 s each on 16 vCPUs (AMD EPYC)."]}